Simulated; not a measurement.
{"formula": "RbNaMnCl4", "space_group": "P2_1/m", "property": "relaxed structure and formation energy", "method": {"name": "r²SCAN+U+rVV10 (U = 1.7 eV on Mn)", "program": "dft", "known_error": "On oxides and halides with a U in our tests, it missed measured formation enthalpies by 0.03 eV per atom and volumes by 2% on average. Its competing phases and elements may have used any of our builds. Put on one zero, their energies agreed within 0.13 meV per atom in nine of ten, but about one magnetic run in fifty ended in another state."}, "notes": ["A learned potential took the relaxation's first steps, and DFT finished it. No distortion of lower symmetry was looked for, except any that an order of spins or orbitals brings, so the crystal may be unstable against one.", "The hull is built from a list of measured and predicted phases of these elements, in the same method. Most of those were relaxed by a learned potential and then loosely by DFT, which in a few left the potential's cell as it was.", "The energies of the metals with a U, and of O₂, F₂ and Cl₂, each have a shift that is fitted to measured formation enthalpies.", "A label such as Cl1 counts that element's sites, in the structure's order.", "The formation energy is relative to bcc Rb, bcc Na, Mn's fitted energy and Cl₂'s fitted energy.", "Our list of phases has no other structure of this formula, so none was compared.", "In our tests on five chlorides and bromides, the gap in r²SCAN with a U was up to 1.5 eV too narrow.", "r²SCAN+U+rVV10 can choose the wrong magnetic order, or give one to a crystal that really has none."], "values": {"formation_energy_eV_per_atom": -1.9, "energy_above_hull_meV_per_atom": 78, "band_gap_eV": 4.51, "gap_is_direct": false, "least_direct_gap_eV": 4.52, "density_g_per_cm3": 2.6, "volume_Å3_per_atom": 27.79, "magnetic_order": "antiferromagnetic", "kind_of_order_is_decided_in_this_method": true, "net_moment_μB_per_formula_unit": 0.0, "dimensions_of_bonding": 3, "is_polar": false, "nearest_neighbours_Å": {"Mn–Cl": 2.33, "Na–Cl": 2.76, "Rb–Cl": 3.14}, "neighbours": {"Rb": "8 Cl at 3.14 to 3.68 Å [1 more Cl at 4.27 Å]", "Na": "6 Cl at 2.76 to 3.07 Å [NaCl₆ trigonal prism]", "Mn": "4 Cl (1 at 2.33, 1 at 2.35 and 2 at 2.37 Å) [MnCl₄ tetrahedron, angles 96 to 115°]", "Cl1": "1 Mn at 2.33 Å, 1 Na at 2.76 Å and 1 Rb at 3.14 Å", "Cl2": "1 Mn at 2.35 Å, 1 Na at 3.07 Å and 3 Rb (1 at 3.23 and 2 at 3.68 Å)", "Cl3": "1 Mn at 2.37 Å, 2 Na at 2.86 and 2.91 Å and 2 Rb at 3.37 and 3.42 Å"}, "shortest_distances_of_other_pairs_Å": {"Na–Mn": 3.48, "Rb–Mn": 3.9}, "lowest_mixture_of_other_formulas": [{"formula": "RbMnCl3", "space_group": "P6_3/mmc", "share_of_atoms": 0.714, "formation_energy_eV_per_atom": -1.933, "structure_is_from": "the Materials Project"}, {"formula": "NaCl", "space_group": "Fm-3m", "share_of_atoms": 0.286, "formation_energy_eV_per_atom": -2.091, "structure_is_from": "the Materials Project"}], "energy_above_that_mixture_meV_per_atom": 78}, "structure": {"cell": {"a": 6.776, "b": 6.932, "c": 8.673, "beta": 107.19}, "sites": [["Rb", "2e", 0.239, 0.25, 0.0523], ["Na", "2e", 0.2127, 0.25, 0.5527], ["Mn", "2e", 0.7618, 0.25, 0.6671], ["Cl", "2e", 0.5264, 0.25, 0.4099], ["Cl", "2e", 0.5819, 0.25, 0.8608], ["Cl", "4f", -0.0072, 0.496, 0.2843]], "relaxed_in": "r²SCAN+U+rVV10 (U = 1.7 eV on Mn)", "before_relaxation": {"source": "a calculated one from the Alexandria database", "space_group": "P2_1/m", "cell": {"a": 6.98, "b": 7.211, "c": 8.837, "beta": 107.13}, "sites": [["Rb", "2e", 0.2498, 0.25, 0.0564], ["Na", "2e", 0.2101, 0.25, 0.5498], ["Mn", "2e", 0.7576, 0.25, 0.6683], ["Cl", "2e", 0.5302, 0.25, 0.4166], ["Cl", "2e", 0.57, 0.25, 0.8496], ["Cl", "4f", 0.0087, 0.5036, 0.2849]]}}, "notes_on_the_results": {"notes": ["Through its 6 Cl, Na shares edges with 2 Na and 2 Mn, and corners with 2 Mn. Through its 4 Cl, Mn shares edges with 2 Na, and corners with 2 Na. That count leaves out Rb.", "Occupations of the d shells' natural orbitals, out of 1 for each spin, with U = 1.7 eV on Mn: Mn, majority 1.00 × 2, 0.99 × 3 and minority 0.08 × 2, 0.07, 0.04 × 2.", "The band gap is indirect, from the zone-boundary point k = (0.5, 0, 0) to Γ. The least direct gap lies at Γ. Here k is in the reciprocal axes of the conventional cell."]}, "run_times": {"relaxation_and_ground_state": ["The learned potential PET-OMat, first guess at the structure, which DFT may not use (14 atoms): 9 s on 4 vCPUs (Intel Xeon).", "r²SCAN+U+rVV10 single point, 5 runs (14 atoms, 24 k-points, spin-polarised): from 12 s (light settings) to 29 s on 4 vCPUs (Intel Xeon), summing to 83 s.", "r²SCAN+U+rVV10 single point, 10 runs (spin-polarised): from 6 s (28 atoms, 12 k-points, light settings) to 24 s (14 atoms, 96 k-points) on 16 vCPUs, summing to 2.2 min.", "r²SCAN+U+rVV10 relaxation (14 atoms, 24 k-points, spin-polarised, 6 steps): 22 s on 16 vCPUs (Intel Xeon).", "r²SCAN+U+rVV10 single point with band energies, 2 runs (14 atoms, 96 k-points, spin-polarised): 37 s (bands at 21 k-points) and 67 s (bands at 85 k-points) on 16 vCPUs (Intel Xeon).", "Together these used 76 vCPU-minutes."]}}